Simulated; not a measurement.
{"formula": "Ti2Ru3As2", "space_group": "R3m", "property": "point defect", "of": {"defect": "O on As's site", "site": ["As", "3a", 0, 0, 0.2523]}, "method": {"name": "r²SCAN supercell at one k-point, searched from several starting structures in PBEsol, corrected for its size, and set against HSE06's band edges", "program": "VASP 6.6.1, with our DFT code for the band edges and the permittivity, and pydefect 0.10.1 for the correction"}, "notes": ["This method can miss carriers that trap themselves on low-spin Co in its oxides, so it may miss one on Ru here, and a shallow level may in truth be deep.", "O₂ is taken as no richer than at 1000 K and 1 bar, and all else is at 0 K.", "Only the nearest neighbours are listed, so longer bonds may be left out."], "caution": "Some of these results are doubtful; see the notes after them.", "values": {"host_band_gap_eV": 0.89, "stable_charges": [0, -1, -3], "further_charges_may_be_stable": true, "transition_levels": [{"charges": "0/-1", "above_valence_band_eV": 0.0, "below_conduction_band_eV": 0.89, "kind": "shallow acceptor"}, {"charges": "-1/-3", "above_valence_band_eV": 0.17, "below_conduction_band_eV": 0.72}], "formation_energy_with_fermi_level_at_valence_band_top_eV": {"0": 4.78, "-1": 4.78, "-3": 5.12}, "formation_energy_with_fermi_level_in_mid_gap_eV": 3.79, "growth_for_these_energies": {"favours_the_defect": "most", "chemical_potentials_from_elements_at_0_K_eV": {"O": -4.17, "As": -0.8}, "in_equilibrium_with": ["the phases into which the crystal would decompose, in its place", "elemental Ru", "solid TiRu from the Materials Project", "solid Ti₅Ru₆As₆ from our own calculations", "solid Ti₄O₇ from the Materials Project"]}}, "structure": {"cell": {"a": 4.211, "c": 20.565}, "sites": [["Ti", "3a", 0, 0, 0], ["Ti", "3a", 0, 0, 0.4889], ["Ru", "3a", 0, 0, 0.1227], ["Ru", "3a", 0, 0, 0.6173], ["Ru", "3a", 0, 0, 0.8719], ["As", "3a", 0, 0, 0.2523], ["As", "3a", 0, 0, 0.7403]], "relaxed_in": "r²SCAN", "starting_structure": "a calculated one from the Open Quantum Materials Database"}, "ground_state": {"method": "r²SCAN", "program": "our DFT code", "energy_above_hull_meV_per_atom": 29, "magnetic_order": "none"}, "notes_on_the_results": {"notes": ["Charges from +1 to −3 were calculated, in a supercell of 77 atoms whose images lie 11.1 Å apart. There, at one mean-value k-point, away from Γ, VASP relaxed 22 defect structures with PBEsol, and then, with r²SCAN, the best at each charge that the defect held. A relaxation stops, often at its first step in the second functional, once it is predicted to gain under 4 meV more in the first or 8 meV in the second, and that gain is counted. One that runs out of steps may have up to 50 meV left. The size correction (after Kumagai and Oba) uses a static permittivity of 49 to 54 by axis. Of two sites it is on the one that is lowest at a charge of +1, by 0.08 eV in PBEsol. Its other charges were started only there, and on another site its levels may differ.", "Aligned by the mean electrostatic potential, HSE06's valence-band top lies 0.17 eV below r²SCAN's, and its conduction-band bottom 0.15 eV above r²SCAN's, whose gap is 0.57 eV with the supercell's settings. Unless it is said below, a deep level stays put while those edges move, so its depth changes by that edge's shift.", "The level (0/−1) is shallow: no deeper state of its hole was found by a search that began in PBEsol, and a hydrogen-like model with a calculated band mass of 0.48 free-electron masses binds it by under 0.01 eV. The level (−1/−3) is where those two charges cross, but the charge −2 may be stable between them, since its hole might trap itself in so polar a crystal, and no distortion that would trap it was calculated. The charge of −1 may not be stable at all, since the state at a charge of −2 may lie lower.", "At a charge of −1, it has 3 Ti at 2.26 to 2.51 Å and 3 Ru at 2.27 to 2.46 Å, where As had 7 Ru at 2.52 to 2.67 Å and 3 Ti at 2.95 Å (of which 4 Ru are now 3.18 to 3.91 Å away), and lies 1.2 Å off the site. At a charge of −3, it has 3 Ti at 1.91 to 2.67 Å and 2 Ru at 2.18 Å, where As had 7 Ru at 2.52 to 2.67 Å and 3 Ti at 2.95 Å (of which 5 Ru are now 2.99 to 4.06 Å away), and lies 1.5 Å off the site.", "These energies put the crystal 29 meV per atom above its competing phases of other formulas, which is within the functional's error, so it is taken as level with them, which narrows the chemical potentials' range or fixes them.", "These further numbers aren't settled. A state at a charge of −2 isn't counted, since a carrier might trap itself more deeply. If it is counted, then by r²SCAN's own states, at +1, 0, −1, −2 and −3, the metastable (−2/−3) lies 0.02 eV above the valence-band top. A carrier in a wide orbital is counted from its band edge there, and moves with it from r²SCAN to HSE06. The energy of so spread a hole depends on the cell. At its one k-point, the perfect crystal's highest filled level lies 0.32 eV below the valence-band top.", "With the Fermi level at the valence-band top, the formation energy is 6.27 eV at a charge of +1. By these runs that charge is never stable, and in a larger cell the defect may not keep it.", "The remaining notes are on the crystal's structure and ground state.", "At its size, the gap in r²SCAN is typically 20 to 40% too narrow, by our tests, and can be under half the real one."], "on_the_method": {"known_error": "Twenty donors' levels were 0.15 eV from measured ones on average, but the seven deeper than 0.1 eV were 0.4 off and the worst 1.4; formation energies were 0.5 eV off for Schottky and Frenkel pairs, nearly all in halides, and a like calculation of neutral oxygen vacancies was 0.8 eV off."}}, "run_times": {"this_property": ["Our DFT code, r²SCAN single point (7 atoms, 108 k-points): 7 s on 4 vCPUs (Intel Xeon).", "Our DFT code, HSE06 single point with band energies (7 atoms, 196 k-points, bands at 2 k-points): 60 s on 16 vCPUs (Intel Xeon).", "Our DFT code, r²SCAN single point with band energies (7 atoms, 196 k-points, bands at 4 k-points): 10 s on 4 vCPUs (Intel Xeon).", "Our DFT code, r²SCAN DFPT Γ-point phonons, permittivity and Born charges with their ground state (7 atoms, 392 k-points, further k-points of its own for the field's response): 32 s on 16 vCPUs (AMD EPYC).", "pydefect, finite-size charge corrections, 23 runs: 2 to 4 s each on 4 vCPUs, summing to 55 s.", "Its runs, timed or not, include those on the perfect crystal, and any on an element, but not those behind its hull of competing phases."]}}